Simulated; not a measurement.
{"molecule": "Pd(acac)", "what": "The cross section and rate for the ionisation of (acetylacetonato)palladium by electrons, with its polarisability, in the gas", "formula": "C5H7O2Pd", "ligands": {"acac": "acetylacetonato"}, "about": "Each species is calculated as one molecule in vacuum, in its lowest form found. Molecules are chosen to fill series, and some have never been made.", "series": ["The ions of M(acac), in the gas", "The ions of PdX, in the gas"], "method": {"structure": "The lowest form found of the neutral, a doublet, from starts that the learned potential OrbMol-v2 proposed. It was relaxed in ωB97X-D3(BJ), in PySCF.", "cross_section": "The binary-encounter-Bethe (BEB) model of Kim and Rudd (Phys. Rev. A 50, 3954), a formula with no fitted constant, on the binding and kinetic energies of Hartree–Fock orbitals from PySCF 2.15.1. Those are in def2-TZVP. The level with the largest share (80%) of the orbital that ωB97X-D3(BJ)'s ion lacks is moved to ωB97M-V's vertical ionisation energy, as is any that lies above that, and the others keep Hartree–Fock's energies, which are often too deep. The rates depend strongly on those levels, so they're rougher than the peak. It's the total over all the ions that a collision gives, but leaves out excitation followed by autoionisation. Orbitals of like energies are listed together. Atoms beyond Ne have that basis uncontracted, and SBKJC core potentials, after Huo and Kim (Chem. Phys. Lett. 319, 576). Ionisation from those cores is left out.", "on_G₀W₀'s_levels": "The same sum, on ωB97X-D3(BJ)'s orbitals in that basis, with their binding energies from PySCF's G₀W₀ (density-fitted, by analytic continuation), and with no level moved. Each estimates a band of the photoelectron spectrum, without spin–orbit coupling, though beyond about 20 eV a real band often breaks up into satellites. Levels that DFT puts deeper than 40 eV only keep DFT's energies, and are marked so. A level's make-up is Löwdin's, in the free atoms' orbitals. Each spin has levels of its own, which only roughly stand for the ion's multiplets.", "dipole_and_polarisability": "ωB97M-V without its VV10 term, in PySCF, with all electrons in x2c-TZVPPall and diffuse functions. The polarisability is the electronic part alone, from the dipole in small static fields."}, "checks_against_measurements": ["On 1 measured peak cross section of a transition metal's compound, BEB on Hartree–Fock's levels is off by 0.30 Å² (2.0%), but that is too few to judge. BEB on G₀W₀'s levels is off by 9.7%.", "The rates, and the cross sections away from the peak, aren't checked.", "On 23 measured first photoelectron bands of transition metals' compounds (mostly closed shells), G₀W₀ is off by a mean of 0.25 eV (2.6%) and at most 0.7 eV, which passes the limit of 5% that was set beforehand. Their deeper levels aren't checked.", "On 16 measured polarisabilities (of hydrides, halides, three metallocenes and OsO4), ωB97M-V is off by a mean of 0.31 Å³ (3.6%), which passes the limit of 6% that was set beforehand, as do its trends. It had no case like this one, so this counts as unchecked."], "doubts": ["Some of these results are doubtful; see the notes after them."], "vertical_ionisation_energy_eV": {"ωB97M-V": 8.07, "PBE0-D3(BJ)": 7.84, "r²SCAN-D4": 7.53, "B2GP-PLYP-D3(BJ)": 8.07}, "Hartree–Fock_orbitals_[binding_eV,kinetic_eV,electrons]": [[8.6, 39.3, 2], [9.9, 74.5, 1, "moved to the ionisation energy"], [10.3, 74.8, 1], [11.0, 78.1, 2], [11.3, 57.7, 1], [11.3, 78.4, 1], [11.7, 79.6, 2], [12.1, 80.6, 2], [12.7, 65.7, 1], [13.2, 65.9, 1], [13.5, 61.0, 1], [13.7, 51.1, 2], [14.0, 42.1, 2], [14.5, 33.1, 1], [14.8, 39.8, 3], [15.1, 33.5, 2], [15.8, 30.8, 2], [16.0, 49.1, 2], [16.3, 31.4, 2], [17.6, 37.3, 2], [17.9, 48.8, 1], [18.5, 52.0, 1], [19.5, 53.2, 2], [21.5, 46.6, 2], [25.5, 37.6, 2], [27.1, 39.8, 2], [28.4, 44.0, 2], [36.8, 70.1, 4], [67.2, 70.3, 3], [68.5, 70.2, 1], [70.1, 70.4, 2], [107.6, 44.6, 2], [306.2, 435.9, 10], [558.5, 794.4, 4]], "BEB_cross_section_Å²": {"10 eV": 0.35, "12 eV": 0.979, "15 eV": 2.57, "20 eV": 6.45, "30 eV": 12.5, "50 eV": 17.9, "70 eV": 19.4, "100 eV": 19.4, "200 eV": 16.1, "500 eV": 9.84, "1000 eV": 6.06}, "its_peak": {"eV": 84, "Å²": 19.6}, "BEB_rate_coefficient_for_Maxwellian_electrons_m³_per_s": {"kT = 2 eV": {"value": 5.6e-16, "with_the_methods'_highest_and_lowest_ionisation_energies": [5.6e-16, 6.1e-16]}, "kT = 3 eV": {"value": 4e-15, "with_the_methods'_highest_and_lowest_ionisation_energies": [4e-15, 4.2e-15]}, "kT = 5 eV": {"value": 2.4e-14, "with_the_methods'_highest_and_lowest_ionisation_energies": [2.4e-14, 2.5e-14]}, "kT = 10 eV": {"value": 1.3e-13, "with_the_methods'_highest_and_lowest_ionisation_energies": [1.3e-13, 1.3e-13]}}, "on_G₀W₀'s_levels": {"G₀W₀_levels_[binding_eV,kinetic_eV,electrons,make-up]": [[8.2, 79.4, 1, "46% O 2p, 39% Pd 4d"], [8.3, 49.0, 2, "52% C 2p, 35% O 2p"], [8.7, 74.4, 1, "77% Pd 4d"], [9.1, 78.7, 2, "84% Pd 4d"], [9.4, 72.8, 1, "83% Pd 4d"], [9.5, 82.2, 2, "84% Pd 4d"], [9.8, 75.9, 1, "87% Pd 4d"], [9.8, 84.1, 1, "82% Pd 4d"], [10.1, 60.8, 1, "50% O 2p, 31% C 2p"], [10.9, 62.6, 1, "47% O 2p, 30% Pd 4d"], [11.3, 62.2, 1, "47% O 2p, 27% Pd 4d"], [11.4, 65.4, 1, "41% Pd 4d, 33% C 2p"], [12.4, 49.4, 2, "50% O 2p, 26% C 2p"], [12.9, 40.2, 2, "42% C 2p, 32% O 2p"], [13.6, 35.8, 2, "53% C 2p, 32% H 1s"], [13.6, 42.2, 2, "48% C 2p, 24% H 1s"], [14.2, 32.5, 2, "52% C 2p, 32% H 1s"], [14.4, 48.3, 2, "47% C 2p, 40% O 2p"], [14.9, 31.3, 4, "58% C 2p"], [15.9, 36.0, 2, "57% C 2p"], [16.2, 50.3, 2, "41% O 2p, 37% C 2p"], [17.3, 53.9, 2, "42% O 2p"], [19.1, 46.9, 2, "40% C 2p, 27% C 2s"], [22.3, 38.6, 2, "44% C 2s, 30% C 2p"], [23.7, 40.9, 2, "48% C 2s, 22% C 2p"], [24.4, 44.9, 2, "54% C 2s, 22% C 2p"], [31.2, 70.9, 4, "57% O 2s"], [59.3, 70.7, 4, "100% Pd 4p", "DFT's"], [60.5, 70.8, 2, "100% Pd 4p", "DFT's"], [94.9, 45.3, 2, "100% Pd 4s", "DFT's"], [280.2, 435.5, 10, "99% C 1s", "DFT's"], [522.7, 793.8, 4, "100% O 1s", "DFT's"]], "BEB_cross_section_Å²": {"10 eV": 0.591, "12 eV": 1.86, "15 eV": 4.29, "20 eV": 9.18, "30 eV": 16.1, "50 eV": 21.9, "70 eV": 23.4, "100 eV": 23.1, "200 eV": 18.9, "500 eV": 11.4, "1000 eV": 6.99}, "its_peak": {"eV": 78, "Å²": 23.5}, "BEB_rate_coefficient_for_Maxwellian_electrons_m³_per_s": {"kT = 2 eV": 9.4e-16, "kT = 3 eV": 6.3e-15, "kT = 5 eV": 3.5e-14, "kT = 10 eV": 1.7e-13}, "agreement": "Its first level, at 8.18 eV, is 1% above ωB97M-V's vertical ionisation energy without its spin–orbit shift. Its peak is 20% above that on Hartree–Fock's levels, and its rate at kT = 3 eV is 59% above theirs."}, "in_ωB97M-V": {"dipole_moment_D": 0.04, "mean_polarisability_Å³": 14.8}, "atoms_in_ωB97X-D3(BJ)_Å": "Pd 0.000 0.000 0.000; C -3.689 0.081 2.228; C -2.619 0.398 1.204; O -1.564 -0.300 1.316; C -2.886 1.407 0.251; C -2.067 1.887 -0.794; C -2.611 2.989 -1.680; O -0.896 1.502 -1.099; H -4.590 0.695 2.108; H -3.273 0.233 3.236; H -3.958 -0.984 2.144; H -3.864 1.881 0.335; H -1.932 3.854 -1.631; H -3.624 3.303 -1.396; H -2.616 2.637 -2.723", "notes_on_the_results": {"doubts": ["In ωB97M-V, Pd(acac)⁺ at the neutral's structure is a mixture of spins (⟨S²⟩ is 0.20, against 0.00 for a pure singlet), and no energy is corrected for that."]}, "run_times": ["ωB97X-D3(BJ) relaxations of a neutral species, with its vibrations, and its single points in four functionals and with spin–orbit coupling, and its ions at that structure, its Hartree–Fock orbitals and its dipole in small fields, in PySCF (15 atoms): 1,768 s on 8 vCPUs (AMD EPYC).", "ωB97X-D3(BJ) single points of a neutral and its cation, with the neutral's Hartree–Fock orbitals and G0W0 levels, in PySCF (15 atoms): 298 s on 8 vCPUs (Intel Xeon)."]}